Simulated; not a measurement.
{"formula": "K2AcScTe4", "space_group": "P2/m", "property": "Bader charges", "method": {"name": "r²SCAN+rVV10, with Bader's analysis of the density", "program": "our DFT code", "known_error": "In our tests on over 100 crystals, our DFT code's and VASP's mean charges of an element differed by 0.01 e in the median, and by about 0.3 e at most, in perchlorates, where our DFT code's match a calculation with all the electrons."}, "notes": ["A Bader charge is not an oxidation state: in a salt it's usually smaller, and in an alloy it also counts how the atoms share the space.", "Our own script averages the atoms' charges, and gives any maximum of the density on a bond between two like atoms of a non-metal or metalloid to those atoms.", "The values leave out spin–orbit coupling.", "The remaining notes are on the crystal's structure and ground state.", "The gap in r²SCAN+rVV10 is typically 20 to 30% too narrow, by our tests.", "With spin–orbit coupling a gap in r²SCAN+rVV10 is usually too narrow, so it needn't be nearer the real one than the gap without."], "structure": {"cell": {"a": 7.932, "b": 4.551, "c": 8.522, "beta": 107.83}, "sites": [["K", "1a", 0, 0, 0], ["K", "1e", 0.5, 0.5, 0], ["Sc", "1f", 0, 0.5, 0.5], ["Ac", "1g", 0.5, 0, 0.5], ["Te", "2m", 0.2106, 0, 0.7055], ["Te", "2n", 0.2322, 0.5, 0.2806]], "relaxed_in": "r²SCAN+rVV10", "starting_structure": "a calculated one from the Alexandria database"}, "values": {"mean_charges_e": {"K": 0.79, "Sc": 1.74, "Ac": 1.89, "Te": -1.3}, "mean_basin_volumes_Å3": {"K": 22.8, "Sc": 12.8, "Ac": 26.9, "Te": 51.9}}, "ground_state": {"method": "r²SCAN+rVV10", "program": "our DFT code", "energy_above_hull_meV_per_atom": 48, "magnetic_order": "none"}, "run_times": {"this_property": ["Our DFT code, r²SCAN+rVV10 single point with Bader charges (8 atoms, 140 k-points): 63 s on 4 vCPUs (Intel Xeon)."]}}